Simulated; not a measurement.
{"subject": "Diffusion of Mo along the coincidence interface of Cu(111) with bcc Ta(110)", "series": ["Solutes and the host's own atoms diffusing along the coincidence interface of Cu(111) with bcc Ta(110), in which the moving element changes", "Diffusion of Mo along interfaces of Cu (fcc), in which the liner or cap changes"], "method": "Plane-wave PAW r²SCAN, at a cutoff of 450 eV, with no spin–orbit coupling, zero-point energy, tunnelling or entropy. The periodic cell has 138 sites and one defect, 8.8 Å from its images. Its size is fixed, as are the atoms at its second interface, 14.7 Å away through the Cu and 9.3 Å on the other side. The perfect crystal's cell has 108 sites, and meshes that are about as dense. A learned potential proposed the defect's forms and the hops between them, some of several atoms at once, from 4.5 Å into the Cu, where heights are negative, to 1.0 Å beyond the interface. The guest wasn't tried on the sites of the Ta or inside that, where it may lie lower. An optimiser of ours then relaxed on r²SCAN's forces the forms that might be lowest, and the forms and saddles of the lowest routes, aiming at 0.03 eV/Å, on 5 k-points and with a Gaussian smearing of 0.25 eV. It passed by those of the host's hops that the potential, corrected by the case's DFT results, put about 0.3 eV or more under their route's top. Hops in which atoms pass from site to site in a ring round the cell were left out. Each relaxed hop was traced from end to end, in steps that move no atom by more than about 1 Å, so a short one may have no points but its ends and its top. No frequencies were calculated. Each energy is a single point on 31 k-points, with a search for lower electronic states, extrapolated from a smearing of 0.15 eV. There the program solves a few k-points and interpolates to the rest, and the search's trials take a coarser mesh. The other methods are such single points on r²SCAN's deciding structures, on 31 k-points, scaled to their own volume of Cu: PBEsol (360 eV, lengths × 0.9964) and RPBE (360 eV, lengths × 1.0269). Lengths, charges and moments are r²SCAN's. A route is a chain of hops that carries Mo on without end, at least partly along the named direction, and its migration barrier is its highest point over that defect's lowest form. A guest and its vacancy or extra atom travel together, within about half the cell's width, so routes on which they part are left out. Each activation energy counts from the lowest state in its own cell, so where the interface binds the mover it can have a higher one than the crystal and still carry more. An activation energy adds the cost of forming that defect from the lowest state of Mo in the same cell, with the host's atoms taken from or given to the perfect crystal.", "known_errors": "In random cases without a gap, a second search, twice as hard and on another potential, changed the easiest direction's value by 0.03 eV on average (2% of the mean value), and by over 0.1 eV in 4 of 32, and the other direction's by 0.02 eV on average (1% of the mean value), and by over 0.1 eV in 3 of 32. In tests, mostly of metals' grain boundaries, a new search in a cell of about twice the area changed the easiest direction's value by 0.15 eV on average (8% of the mean value), and by over 0.1 eV in 7 of 12, and the other direction's by 0.13 eV on average (6% of the mean value), and by over 0.1 eV in 3 of 11. One ordered boundary or interface at 0 K isn't a real one, which is more disordered and has many routes.", "lab_check": "This sort missed its lab check, of activation energies along wires' interfaces. Differences between liners or caps were off by 0.39 eV, or 128% of their measured size. Real liners and caps are often amorphous, and ours are crystals.", "clean_interface": {"method": "r²SCAN", "surface_cells_of_wire_and_partner": [14, 10], "angle_between_their_shortest_lattice_vectors_deg": 10.2, "wire_strain_percent": 0, "partner_principal_strains_percent": [3.1, -2.7], "wire_thickness_A": 14.7, "partner_thickness_A": 9.2, "wire_atoms_in_a_full_layer": 14, "wire_atoms_added_at_the_interface": 0, "wires_outer_layers": [{"atoms": 14, "spacing_from_the_partners_first_layer_A": 2.31}], "pairs_across_the_interface": {"Cu-Ta": {"shortest_A": 2.53, "within_3.62_A": {"pairs_per_nm2": 58.1, "mean_A": 2.99}}}, "work_of_separation_J_m2": 3.49, "work_of_parting_one_layer_within_the_wire_J_m2": 3.08, "found_by": "learned potentials' searches over translations and the number of the wire's atoms, with the lowest forms relaxed in r²SCAN. The orientation and termination were chosen, and the interface was kept sharp."}, "doubts": ["Some of these results are doubtful; see the notes after them."], "in_the_perfect_crystal": [{"defect": "Mo on a site", "searched": {"PET-MAD": {"starts": 5, "forms": 1}, "r²SCAN": {"forms": 1}}, "forms": [{"form": "A", "Mo": {"neighbours_A": {"Cu": [2.57, 2.57, 2.57, 2.57, 2.57, 2.57, 2.57, 2.57, 2.57, 2.57, 2.57, 2.57]}, "next_atom_beyond_those_A": 3.57, "Voronoi_volume_A3": 12.0, "from_the_nearest_Cu_site_A": 0.0, "Bader_charge_e": 0.55, "moment_muB": 0.0}, "over_the_lowest_form_eV": {"r²SCAN": 0.0}}], "lowest_form_over_the_lowest_state_of_Mo_here_eV": {"r²SCAN": 0.0, "PBEsol": 0.0, "RPBE": 0.0}}, {"defect": "Mo in place of Cu, with one Cu vacancy", "searched": {"PET-MAD": {"starts": 20, "forms": 6, "paths": 9}, "r²SCAN": {"forms": 6, "paths": 2}}, "forms": [{"form": "A", "Mo": {"neighbours_A": {"Cu": [2.56, 2.57, 2.57, 2.57, 2.57, 2.57, 2.57, 2.58, 2.58, 2.58, 2.58, 2.58]}, "next_atom_beyond_those_A": 3.56, "Voronoi_volume_A3": 12.1, "from_the_nearest_Cu_site_A": 0.02, "Bader_charge_e": 0.55, "moment_muB": 0.0}, "emptiest_Cu_site_before_it_was_emptied": {"neighbours_A": {"Cu": [2.53, 2.53, 2.53, 2.53, 2.53, 2.53, 2.53, 2.53, 2.53, 2.53, 2.53, 2.53]}, "next_atom_beyond_those_A": 3.58, "Voronoi_volume_A3": 11.4}, "nearest_atom_to_that_site_now_A": 2.47, "Mo_to_that_A": 4.36, "over_the_lowest_form_eV": {"r²SCAN": 0.0}}, {"form": "B", "Mo": {"neighbours_A": {"Cu": [2.56, 2.57, 2.57, 2.57, 2.57, 2.57, 2.57, 2.57, 2.57, 2.57, 2.57, 2.57]}, "next_atom_beyond_those_A": 3.57, "Voronoi_volume_A3": 12.0, "from_the_nearest_Cu_site_A": 0.0, "Bader_charge_e": 0.54, "moment_muB": 0.08}, "emptiest_Cu_site_before_it_was_emptied": {"neighbours_A": {"Cu": [2.53, 2.53, 2.53, 2.53, 2.53, 2.53, 2.53, 2.53, 2.53, 2.53, 2.53, 2.53]}, "next_atom_beyond_those_A": 3.58, "Voronoi_volume_A3": 11.4}, "nearest_atom_to_that_site_now_A": 2.49, "Mo_to_that_A": 3.58, "over_the_lowest_form_eV": {"r²SCAN": 0.06}}, {"form": "C", "Mo": {"neighbours_A": {"Cu": [2.53, 2.53, 2.53, 2.53, 2.57, 2.57, 2.61, 2.61, 2.61, 2.61, 2.63]}, "next_atom_beyond_those_A": 3.44, "Voronoi_volume_A3": 13.1, "from_the_nearest_Cu_site_A": 0.12, "Bader_charge_e": 0.58, "moment_muB": 0.87}, "emptiest_Cu_site_before_it_was_emptied": {"neighbours_A": {"Cu": [2.53, 2.53, 2.53, 2.53, 2.53, 2.53, 2.53, 2.53, 2.53, 2.53, 2.53, 2.53]}, "next_atom_beyond_those_A": 3.58, "Voronoi_volume_A3": 11.4}, "nearest_atom_to_that_site_now_A": 2.4, "Mo_to_that_A": 2.4, "over_the_lowest_form_eV": {"r²SCAN": 0.06}}, {"form": "D", "Mo": {"neighbours_A": {"Cu": [2.56, 2.57, 2.57, 2.57, 2.57, 2.57, 2.58, 2.58, 2.58, 2.58, 2.59, 2.6]}, "next_atom_beyond_those_A": 3.56, "Voronoi_volume_A3": 12.1, "from_the_nearest_Cu_site_A": 0.02, "Bader_charge_e": 0.56, "moment_muB": 0.46}, "emptiest_Cu_site_before_it_was_emptied": {"neighbours_A": {"Cu": [2.53, 2.53, 2.53, 2.53, 2.53, 2.53, 2.53, 2.53, 2.53, 2.53, 2.53, 2.53]}, "next_atom_beyond_those_A": 3.58, "Voronoi_volume_A3": 11.4}, "nearest_atom_to_that_site_now_A": 2.43, "Mo_to_that_A": 5.03, "over_the_lowest_form_eV": {"r²SCAN": 0.07}}], "lowest_form_over_the_lowest_state_of_Mo_here_eV": {"r²SCAN": 1.12, "PBEsol": 1.21, "RPBE": 0.97}, "main_hops": [{"hop": 1, "between_forms": ["C", "C"], "atoms_that_move_A": [["Mo", 2.28]], "Mo_at_the_top": {"neighbours_A": {"Cu": [2.43, 2.43, 2.43, 2.44, 2.75, 2.76, 2.76, 2.76]}, "next_atom_beyond_those_A": 3.27, "Voronoi_volume_A3": 15.1, "Bader_charge_e": 0.64, "moment_muB": 1.7}, "top_over_its_two_ends_eV": {"r²SCAN": [0.79, 0.79]}, "top_over_the_lowest_form_eV": {"r²SCAN": 0.86}}], "lowest_route_in_any_direction": {"hops_in_a_repeat": 5, "repeat_A": 2.53, "highest_hop": 1, "migration_barrier_eV": {"r²SCAN": 0.86, "PBEsol": 0.96, "RPBE": 0.9}}}, {"defect": "Mo as an interstitial, or on a site beside an interstitial Cu atom", "not_calculated": "The learned potential put this defect's forms, and any routes that it found, over 1 eV above another's."}], "at_the_interface": [{"defect": "Mo on a site", "searched": {"PET-MAD": {"starts": 44, "forms": 28}, "r²SCAN": {"forms": 5}}, "forms": [{"form": "A", "Mo": {"height_A": -0.93, "neighbours_A": {"Ta": [2.53, 2.91, 3.06, 3.13], "Cu": [2.56, 2.59, 2.6, 2.62, 2.64, 2.71, 2.72, 2.75, 2.83]}, "next_atom_beyond_those_A": 3.54, "Voronoi_volume_A3": 13.8, "from_the_nearest_Cu_site_A": 0.12, "Bader_charge_e": 0.12, "moment_muB": -0.0}, "over_the_lowest_form_eV": {"r²SCAN": 0.0}}, {"form": "B", "Mo": {"height_A": -0.9, "neighbours_A": {"Ta": [2.55, 2.86, 2.97, 3.18], "Cu": [2.57, 2.57, 2.59, 2.65, 2.67, 2.68, 2.76, 2.77, 2.77]}, "next_atom_beyond_those_A": 3.59, "Voronoi_volume_A3": 13.7, "from_the_nearest_Cu_site_A": 0.13, "Bader_charge_e": 0.1, "moment_muB": 0.0}, "over_the_lowest_form_eV": {"r²SCAN": 0.02}}, {"form": "C", "Mo": {"height_A": -0.92, "neighbours_A": {"Cu": [2.55, 2.57, 2.58, 2.59, 2.65, 2.7, 2.77, 2.78, 2.8], "Ta": [2.56, 2.84, 2.97]}, "next_atom_beyond_those_A": 3.34, "Voronoi_volume_A3": 13.7, "from_the_nearest_Cu_site_A": 0.19, "Bader_charge_e": 0.11, "moment_muB": 0.0}, "over_the_lowest_form_eV": {"r²SCAN": 0.06}}], "lowest_form_over_the_lowest_state_of_Mo_here_eV": {"r²SCAN": 0.0, "PBEsol": 0.0, "RPBE": 0.0}}, {"defect": "Mo in place of Cu, with one Cu vacancy", "searched": {"PET-MAD": {"starts": 292, "forms": 249, "paths": 347}, "r²SCAN": {"forms": 47, "paths": 27, "further_tops_looked_at": 8}}, "forms": [{"form": "A", "Mo": {"height_A": -0.92, "neighbours_A": {"Cu": [2.55, 2.58, 2.6, 2.62, 2.67, 2.68, 2.74, 2.77, 2.83], "Ta": [2.58, 2.74, 3.02]}, "next_atom_beyond_those_A": 3.42, "Voronoi_volume_A3": 13.8, "from_the_nearest_Cu_site_A": 0.16, "Bader_charge_e": 0.12, "moment_muB": 0.0}, "emptiest_Cu_site_before_it_was_emptied": {"height_A": -1.41, "neighbours_A": {"Cu": [2.41, 2.42, 2.43, 2.45, 2.46, 2.49, 2.5, 2.53, 2.62], "Ta": [2.53]}, "next_atom_beyond_those_A": 3.44, "Voronoi_volume_A3": 11.8}, "nearest_atom_to_that_site_now_A": 2.16, "Mo_to_that_A": 4.39, "over_the_lowest_form_eV": {"r²SCAN": 0.0}}, {"form": "B", "Mo": {"height_A": -0.91, "neighbours_A": {"Cu": [2.56, 2.58, 2.59, 2.6, 2.67, 2.72, 2.72, 2.76, 2.78], "Ta": [2.61, 2.69, 2.98]}, "next_atom_beyond_those_A": 3.5, "Voronoi_volume_A3": 13.6, "from_the_nearest_Cu_site_A": 0.14, "Bader_charge_e": 0.11, "moment_muB": 0.0}, "emptiest_Cu_site_before_it_was_emptied": {"height_A": -1.41, "neighbours_A": {"Cu": [2.42, 2.44, 2.44, 2.45, 2.47, 2.48, 2.49, 2.5, 2.63], "Ta": [2.54]}, "next_atom_beyond_those_A": 3.35, "Voronoi_volume_A3": 11.9}, "nearest_atom_to_that_site_now_A": 2.19, "Mo_to_that_A": 4.57, "over_the_lowest_form_eV": {"r²SCAN": 0.02}}, {"form": "C", "Mo": {"height_A": -0.91, "neighbours_A": {"Ta": [2.54, 2.87, 2.96], "Cu": [2.56, 2.58, 2.6, 2.62, 2.66, 2.7, 2.78, 2.79, 2.8]}, "next_atom_beyond_those_A": 3.28, "Voronoi_volume_A3": 13.8, "from_the_nearest_Cu_site_A": 0.23, "Bader_charge_e": 0.11, "moment_muB": 0.0}, "emptiest_Cu_site_before_it_was_emptied": {"height_A": -1.41, "neighbours_A": {"Cu": [2.42, 2.44, 2.44, 2.45, 2.47, 2.48, 2.49, 2.5, 2.63], "Ta": [2.54]}, "next_atom_beyond_those_A": 3.35, "Voronoi_volume_A3": 11.9}, "nearest_atom_to_that_site_now_A": 2.15, "Mo_to_that_A": 4.71, "over_the_lowest_form_eV": {"r²SCAN": 0.06}}, {"form": "D", "Mo": {"height_A": -0.89, "neighbours_A": {"Ta": [2.53, 2.86, 2.88, 3.13], "Cu": [2.53, 2.55, 2.61, 2.68, 2.69, 2.69, 2.79, 2.79]}, "next_atom_beyond_those_A": 3.56, "Voronoi_volume_A3": 14.2, "from_the_nearest_Cu_site_A": 0.13, "Bader_charge_e": 0.01, "moment_muB": 0.0}, "emptiest_Cu_site_before_it_was_emptied": {"height_A": -1.41, "neighbours_A": {"Cu": [2.41, 2.42, 2.43, 2.45, 2.46, 2.49, 2.5, 2.53, 2.62], "Ta": [2.53]}, "next_atom_beyond_those_A": 3.44, "Voronoi_volume_A3": 11.8}, "nearest_atom_to_that_site_now_A": 2.22, "Mo_to_that_A": 2.62, "over_the_lowest_form_eV": {"r²SCAN": 0.12}}, {"form": "E", "Mo": {"height_A": -0.99, "neighbours_A": {"Ta": [2.46, 2.88], "Cu": [2.51, 2.56, 2.59, 2.59, 2.6, 2.67, 2.68, 2.7]}, "next_atom_beyond_those_A": 3.24, "Voronoi_volume_A3": 14.0, "from_the_nearest_Cu_site_A": 0.35, "Bader_charge_e": 0.15, "moment_muB": 0.0}, "emptiest_Cu_site_before_it_was_emptied": {"height_A": -1.41, "neighbours_A": {"Cu": [2.41, 2.42, 2.43, 2.45, 2.46, 2.49, 2.5, 2.53, 2.62], "Ta": [2.53]}, "next_atom_beyond_those_A": 3.44, "Voronoi_volume_A3": 11.8}, "nearest_atom_to_that_site_now_A": 2.15, "Mo_to_that_A": 2.8, "over_the_lowest_form_eV": {"r²SCAN": 0.36}}], "lowest_form_over_the_lowest_state_of_Mo_here_eV": {"r²SCAN": 0.47, "PBEsol": 0.57, "RPBE": 0.54}, "main_hops": [{"hop": 1, "between_forms": ["one that isn't listed", "one that isn't listed"], "atoms_that_move_A": [["Cu", 2.32], ["Mo", 1.07], ["Cu", 1.06]], "Mo_at_the_top": {"height_A": -1.06, "neighbours_A": {"Ta": [2.46], "Cu": [2.49, 2.57, 2.6, 2.66, 2.69, 2.71, 2.71, 2.74, 2.74]}, "next_atom_beyond_those_A": 3.12, "Voronoi_volume_A3": 14.1, "Bader_charge_e": 0.19, "moment_muB": -0.0}, "top_over_the_lowest_form_eV": {"r²SCAN": 1.32}}, {"hop": 2, "between_forms": ["one that isn't listed", "one that isn't listed"], "atoms_that_move_A": [["Cu", 2.51], ["Cu", 2.14]], "Cu_at_the_top": {"height_A": -2.39, "neighbours_A": {"Cu": [2.33, 2.34, 2.35, 2.37]}, "next_atom_beyond_those_A": 2.61, "Voronoi_volume_A3": 13.9, "Bader_charge_e": -0.0, "moment_muB": -0.0}, "top_over_the_lowest_form_eV": {"r²SCAN": 1.33}}, {"hop": 3, "between_forms": ["E", "D"], "atoms_that_move_A": [["Mo", 2.6], ["Cu", 2.54]], "Mo_at_the_top": {"height_A": -0.99, "neighbours_A": {"Cu": [2.46, 2.46, 2.58, 2.82, 2.85, 2.88, 2.97], "Ta": [2.56, 2.66, 3.01]}, "next_atom_beyond_those_A": 3.27, "Voronoi_volume_A3": 15.8, "Bader_charge_e": 0.13, "moment_muB": 0.0}, "top_over_its_two_ends_eV": {"r²SCAN": [1.01, 1.26]}, "top_over_the_lowest_form_eV": {"r²SCAN": 1.38}}], "lowest_route_along_[-101]": {"highest_hop": 3, "migration_barrier_eV": {"r²SCAN": 1.38, "PBEsol": 1.37, "RPBE": 1.15}}, "lowest_route_along_[1-21]": {"highest_hop": 3, "migration_barrier_eV": {"r²SCAN": 1.38, "PBEsol": 1.37, "RPBE": 1.15}}}, {"defect": "Mo as an interstitial, or on a site beside an interstitial Cu atom", "not_calculated": "The learned potential put this defect's forms, and any routes that it found, over 1 eV above another's."}], "result": {"in the perfect crystal": {"carried_in_r²SCAN_by": "Mo in place of Cu, with one Cu vacancy", "activation_energy_eV": {"r²SCAN": 1.97, "PBEsol": 2.17, "RPBE": 1.87}}, "along [-101]": {"carried_in_r²SCAN_by": "Mo in place of Cu, with one Cu vacancy", "activation_energy_eV": {"r²SCAN": 1.85, "PBEsol": 1.95, "RPBE": 1.69}}, "along [1-21]": {"carried_in_r²SCAN_by": "Mo in place of Cu, with one Cu vacancy", "activation_energy_eV": {"r²SCAN": 1.85, "PBEsol": 1.95, "RPBE": 1.69}}, "segregation_energy_eV_negative_if_bound": {"r²SCAN": -1.19, "PBEsol": -1.12, "RPBE": -1.14}, "easiest_top_over_the_lowest_state_in_the_perfect_crystal_eV": {"r²SCAN": 0.65, "PBEsol": 0.82, "RPBE": 0.55}, "easiest_direction_less_the_perfect_crystal_eV": {"r²SCAN": -0.13, "PBEsol": -0.23, "RPBE": -0.18}, "agreement": "The methods agree on the sign. In r²SCAN, PBEsol and RPBE the activation energy is lower along the interface. They span 0.10 eV, or 43% of the largest.", "with_the_segregation_energy_counted": {"about": "That difference plus the segregation energy is the change in the activation energy of the flux of Mo, while it's dilute and in equilibrium with the perfect crystal. A strongly bound one soon fills its sites, and then gains less.", "easiest_direction_less_the_perfect_crystal_eV": {"r²SCAN": -1.32, "PBEsol": -1.35, "RPBE": -1.33}, "agreement": "The methods agree on the sign. In r²SCAN, PBEsol and RPBE that flux has a lower activation energy along the interface. They span 0.03 eV, or 2% of the largest."}, "log10_rates": {"about": "The common logarithm of (kT/h) exp(−E/kT), per second, with that activation energy as E. The prefactor is assumed, and entropies and correlation are left out, so it may be off by a few powers of ten.", "at_100_C": {"easiest direction": {"r²SCAN": -12.1, "PBEsol": -13.4, "RPBE": -9.9, "spread": 3.5}, "perfect crystal": {"r²SCAN": -13.7, "PBEsol": -16.4, "RPBE": -12.4, "spread": 4.0}}, "at_400_C": {"easiest direction": {"r²SCAN": -0.7, "PBEsol": -1.5, "RPBE": 0.5, "spread": 2.0}, "perfect crystal": {"r²SCAN": -1.6, "PBEsol": -3.1, "RPBE": -0.9, "spread": 2.2}}}}, "structures": {"of": "Mo in place of Cu, with one Cu vacancy, at the interface, relaxed in r²SCAN", "cell_A": [[7.5846, 4.379, 0.0], [-2.5282, 8.7579, 0.0], [0.9129, 1.7468, 23.9855]], "interface_at_z_A": 11.99, "symbols": "Ta Ta Ta Ta Ta Ta Ta Ta Ta Ta Cu Cu Cu Cu Cu Cu Cu Cu Cu Cu Cu Cu Cu Cu Ta Ta Ta Ta Ta Ta Ta Ta Ta Ta Ta Ta Ta Ta Ta Ta Ta Ta Ta Ta Ta Ta Ta Ta Ta Ta Ta Ta Ta Ta Cu Cu Cu Cu Cu Cu Cu Cu Cu Cu Cu Cu Cu Cu Cu Cu Cu Cu Cu Cu Cu Cu Cu Cu Cu Cu Cu Cu Cu Cu Cu Cu Cu Cu Cu Cu Cu Cu Cu Cu Cu Cu Cu Cu Cu Cu Cu Cu Cu Cu Cu Cu Cu Cu Cu Cu Cu Cu Cu Cu Cu Cu Cu Cu Cu Cu Cu Cu Cu Cu Cu Cu Cu Cu Cu Cu Cu Cu Cu Cu Cu Cu Mo", "lowest_form_A": [[3.62, 4.77, 20.0], [0.04, 10.9, 20.0], [2.33, 9.19, 20.1], [1.36, 6.51, 20.11], [0.34, 3.87, 20.05], [6.9, 5.65, 20.02], [3.34, 11.82, 20.03], [-0.98, 8.27, 20.04], [5.62, 10.02, 20.08], [4.63, 7.39, 20.05], [4.9, 8.84, 22.41], [6.29, 11.15, 22.4], [5.03, 13.2, 22.3], [6.22, 6.82, 22.32], [1.11, 6.77, 22.62], [0.08, 9.01, 22.3], [1.11, 2.26, 22.24], [7.39, 9.02, 22.46], [2.48, 8.84, 22.6], [1.38, 11.19, 22.22], [2.27, 4.45, 22.22], [3.82, 10.99, 22.42], [5.09, 4.63, 22.24], [3.55, 6.62, 22.31], [6.23, 7.89, 13.15], [5.24, 5.22, 13.06], [4.99, 12.2, 13.08], [3.94, 9.62, 13.22], [2.96, 6.95, 13.17], [1.89, 4.34, 13.15], [0.95, 1.7, 13.07], [1.62, 11.37, 12.87], [0.71, 8.71, 13.14], [-0.34, 6.1, 13.2], [0.3, 3.9, 15.45], [6.88, 5.66, 15.37], [-0.96, 8.3, 15.42], [5.61, 10.05, 15.5], [4.59, 7.4, 15.47], [3.59, 4.77, 15.39], [0.07, 10.91, 15.34], [3.32, 11.81, 15.37], [2.33, 9.16, 15.45], [1.32, 6.53, 15.47], [1.96, 4.34, 17.73], [0.95, 1.71, 17.7], [0.69, 8.72, 17.76], [-0.32, 6.09, 17.8], [6.25, 7.84, 17.76], [5.24, 5.21, 17.71], [1.7, 11.35, 17.7], [4.99, 12.22, 17.74], [3.97, 9.61, 17.78], [2.96, 6.97, 17.78], [5.33, 6.42, 0.51], [-1.01, 4.24, 0.6], [5.37, 10.84, 0.46], [6.61, 4.24, 0.4], [1.54, 4.21, 0.51], [0.27, 6.46, 0.61], [-0.95, 8.67, 0.38], [0.27, 2.04, 0.42], [2.82, 6.38, 0.56], [1.55, 8.65, 0.52], [2.83, 2.09, 0.35], [4.1, 8.6, 0.52], [2.82, 10.81, 0.42], [4.08, 4.24, 0.41], [6.64, 5.7, 2.52], [0.31, 3.5, 2.57], [-0.98, 5.7, 2.61], [5.38, 12.28, 2.5], [2.85, 3.52, 2.51], [1.55, 5.69, 2.6], [0.29, 7.92, 2.58], [1.59, 1.34, 2.48], [4.1, 5.68, 2.57], [2.81, 7.88, 2.58], [1.57, 10.1, 2.53], [5.34, 7.87, 2.6], [4.09, 10.08, 2.53], [5.38, 3.51, 2.5], [1.56, 7.16, 4.66], [2.84, 9.34, 4.62], [4.12, 2.79, 4.59], [2.84, 4.97, 4.63], [5.35, 9.33, 4.66], [4.12, 11.53, 4.58], [5.39, 4.97, 4.58], [4.08, 7.15, 4.64], [-0.96, 7.16, 4.64], [0.34, 0.6, 4.57], [6.64, 7.16, 4.61], [0.32, 9.36, 4.63], [1.6, 2.78, 4.6], [0.3, 4.96, 4.66], [2.83, 6.43, 6.72], [4.1, 8.59, 6.74], [2.86, 10.78, 6.66], [4.12, 4.25, 6.65], [6.64, 8.61, 6.72], [5.38, 10.78, 6.72], [6.67, 4.22, 6.62], [5.38, 6.43, 6.65], [0.32, 6.42, 6.74], [-0.94, 8.6, 6.7], [0.34, 2.05, 6.63], [1.59, 8.61, 6.73], [2.87, 2.05, 6.69], [1.6, 4.24, 6.7], [4.13, 5.72, 8.71], [5.41, 7.88, 8.79], [4.08, 10.04, 8.8], [2.86, 12.23, 8.64], [0.37, 3.5, 8.75], [-0.9, 5.69, 8.82], [5.35, 12.2, 8.77], [6.68, 5.68, 8.62], [1.62, 5.67, 8.82], [0.34, 7.89, 8.8], [1.58, 1.33, 8.71], [2.86, 7.86, 8.87], [1.6, 10.09, 8.8], [2.91, 3.52, 8.76], [5.43, 4.89, 10.57], [6.77, 7.02, 10.77], [1.77, 2.84, 10.82], [0.38, 4.85, 10.9], [-0.94, 7.27, 10.88], [5.33, 13.65, 10.76], [3.04, 4.97, 10.91], [1.49, 7.02, 10.96], [0.23, 9.47, 10.76], [4.27, 7.12, 10.92], [2.63, 9.19, 10.98], [3.7, 11.45, 10.9], [5.36, 9.46, 11.07]], "top_of_the_easiest_route_A": [[3.62, 4.77, 20.0], [0.04, 10.9, 20.0], [2.33, 9.19, 20.1], [1.36, 6.51, 20.11], [0.34, 3.87, 20.05], [6.9, 5.65, 20.02], [3.34, 11.82, 20.03], [-0.98, 8.27, 20.04], [5.62, 10.02, 20.08], [4.63, 7.39, 20.05], [4.9, 8.84, 22.41], [6.29, 11.15, 22.4], [5.03, 13.2, 22.3], [6.22, 6.82, 22.32], [1.11, 6.77, 22.62], [0.08, 9.01, 22.3], [1.11, 2.26, 22.24], [7.39, 9.02, 22.46], [2.48, 8.84, 22.6], [1.38, 11.19, 22.22], [2.27, 4.45, 22.22], [3.82, 10.99, 22.42], [5.09, 4.63, 22.24], [3.55, 6.62, 22.31], [6.23, 8.04, 13.16], [5.16, 5.5, 13.14], [4.86, 12.44, 13.11], [3.94, 9.8, 13.1], [2.89, 7.22, 13.19], [1.85, 4.57, 13.18], [0.84, 1.93, 13.14], [1.62, 11.64, 13.06], [0.63, 8.99, 13.06], [-0.38, 6.28, 13.1], [0.27, 4.05, 15.46], [6.84, 5.8, 15.43], [-0.99, 8.42, 15.39], [5.57, 10.17, 15.42], [4.55, 7.55, 15.45], [3.54, 4.92, 15.42], [0.01, 11.05, 15.41], [3.31, 11.94, 15.43], [2.28, 9.32, 15.44], [1.27, 6.68, 15.45], [1.94, 4.4, 17.74], [0.93, 1.77, 17.73], [0.67, 8.77, 17.75], [-0.34, 6.14, 17.78], [6.23, 7.9, 17.77], [5.22, 5.28, 17.73], [1.69, 11.4, 17.72], [4.98, 12.28, 17.73], [3.96, 9.66, 17.77], [2.93, 7.04, 17.78], [5.37, 6.34, 0.52], [-0.97, 4.16, 0.6], [5.42, 10.76, 0.45], [6.64, 4.16, 0.4], [1.58, 4.12, 0.49], [0.32, 6.38, 0.61], [-0.91, 8.6, 0.38], [0.3, 1.96, 0.41], [2.86, 6.3, 0.54], [1.6, 8.58, 0.52], [2.87, 2.02, 0.35], [4.14, 8.52, 0.51], [2.87, 10.74, 0.43], [4.12, 4.17, 0.42], [6.7, 5.55, 2.52], [0.37, 3.34, 2.56], [-0.91, 5.56, 2.6], [5.45, 12.15, 2.49], [2.91, 3.37, 2.52], [1.63, 5.53, 2.58], [0.37, 7.78, 2.57], [1.66, 1.2, 2.48], [4.16, 5.54, 2.58], [2.9, 7.74, 2.56], [1.65, 9.97, 2.52], [5.41, 7.73, 2.61], [4.17, 9.95, 2.52], [5.45, 3.38, 2.5], [1.68, 6.94, 4.61], [2.96, 9.15, 4.59], [4.23, 2.6, 4.59], [2.93, 4.76, 4.67], [5.46, 9.13, 4.65], [4.23, 11.35, 4.57], [5.48, 4.77, 4.61], [4.18, 6.94, 4.68], [-0.84, 6.96, 4.6], [0.43, 0.4, 4.56], [6.72, 6.93, 4.63], [0.43, 9.17, 4.58], [1.68, 2.58, 4.6], [0.4, 4.73, 4.62], [2.97, 6.16, 6.79], [4.24, 8.34, 6.75], [3.02, 10.56, 6.63], [4.26, 3.99, 6.72], [6.77, 8.3, 6.69], [5.53, 10.53, 6.67], [6.8, 3.98, 6.64], [5.51, 6.15, 6.72], [0.46, 6.1, 6.62], [-0.79, 8.37, 6.61], [0.46, 1.78, 6.68], [1.75, 8.34, 6.59], [3.0, 1.82, 6.63], [1.72, 3.95, 6.76], [4.33, 5.4, 8.85], [5.56, 7.55, 8.81], [4.26, 9.75, 8.78], [3.07, 11.9, 8.73], [0.53, 3.12, 8.86], [-0.75, 5.29, 8.7], [5.61, 11.98, 8.66], [6.83, 5.34, 8.77], [1.78, 5.31, 8.88], [0.54, 7.47, 8.55], [1.8, 1.03, 8.68], [2.99, 7.59, 8.91], [1.75, 9.74, 8.58], [3.11, 3.19, 8.82], [5.67, 4.33, 10.85], [6.78, 6.61, 10.92], [5.51, 9.03, 10.83], [4.66, 11.24, 10.78], [2.22, 2.39, 10.97], [0.43, 4.4, 10.98], [-0.64, 6.72, 10.6], [5.79, 13.45, 10.84], [3.26, 4.66, 10.97], [1.72, 6.65, 10.97], [4.31, 6.93, 10.94], [0.56, 8.76, 10.5], [2.39, 10.32, 11.0]]}, "notes_on_the_results": {"doubts": ["For Mo in place of Cu, with one Cu vacancy, at the interface: at its highest point in either direction the two sides have sheared by 0.6 Å, which one defect couldn't do to a wide interface, so that barrier may depend on the cell's width."]}, "run_times": ["search for forms and paths on the learned potential PET-MAD, 24 runs (107 to 138 atoms): 1 to 4,255 s each on 8 vCPUs (AMD EPYC, AMD EPYC 9755, Intel Xeon).", "search for forms and paths on the learned potential PET-MAD, 4 runs (137 to 139 atoms): 37 to 6,929 s each on 16 vCPUs (AMD EPYC 9755, Intel Xeon 6975P-C).", "force constants on the learned potential PET-MAD, from which DFT's optimiser starts, 30 runs (137 to 138 atoms): 51 to 271 s each on 8 vCPUs (AMD EPYC 9755).", "r²SCAN relaxations of forms, paths and saddles in the DFT code, 34 runs (137 to 138 atoms): 21 to 866 s each on one H100.", "r²SCAN single point, with a search for lower electronic states, in the DFT code, 17 runs (107 to 138 atoms): 32 to 65 s each on one H100.", "PBEsol stresses of the perfect crystal, for its lattice, in the DFT code (1 atoms): 4 s on 16 vCPUs (AMD EPYC).", "PBEsol single point, with a search for lower electronic states, in the DFT code, 10 runs (107 to 138 atoms): 21 to 38 s each on one H100.", "RPBE stresses of the perfect crystal, for its lattice, in the DFT code (1 atoms): 5 s on 16 vCPUs (AMD EPYC).", "RPBE single point, with a search for lower electronic states, in the DFT code, 10 runs (107 to 138 atoms): 25 to 41 s each on one H100.", "r²SCAN single point, with a search for lower electronic states, in the DFT code (138 atoms): 64 s on one H200.", "PBEsol single point, with a search for lower electronic states, in the DFT code (138 atoms): 25 s on one H200.", "RPBE single point, with a search for lower electronic states, in the DFT code (138 atoms): 27 s on one H200.", "r²SCAN relaxations of forms, paths and saddles in the DFT code, 8 runs (107 to 108 atoms): 783 to 1,714 s each on 8 vCPUs (AMD EPYC 9755).", "r²SCAN single point, with a search for lower electronic states, in the DFT code (108 atoms): 371 s on 16 vCPUs (AMD EPYC).", "PBEsol single point, with a search for lower electronic states, in the DFT code (108 atoms): 311 s on 8 vCPUs (AMD EPYC).", "RPBE single point, with a search for lower electronic states, in the DFT code (108 atoms): 339 s on 8 vCPUs (AMD EPYC)."]}